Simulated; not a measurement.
{"formula": "CsBaMg2F7", "space_group": "P4/mmm", "property": "effective masses", "method": {"name": "r²SCAN without spin–orbit coupling or phonons, as the bare bands' conductivity masses, averaged over each edge's carriers at 300 K", "program": "The DFT code and BoltzTraP2 26.3.1", "known_error": "We have no test on bands as narrow as its holes', whose masses depend strongly on the functional, and whose real carriers often hop as small polarons, while in our tests the electrons' masses of 12 semiconductors were 8% off HSE06's."}, "notes": ["A carrier's mass is the harmonic mean over directions.", "The distance to the next band is the least at one k-point, among the states within 0.1 eV of the edge.", "Values are capped at 50 mₑ. A heavier mass is only rough, and the interpolation's noise can make it far too light.", "The remaining notes are on the crystal's structure and ground state.", "The gap of a halide in r²SCAN is typically 25 to 35% too narrow, by our tests."], "structure": {"cell": {"a": 3.936, "c": 11.327}, "sites": [["Cs", "1a", 0, 0, 0], ["Ba", "1b", 0, 0, 0.5], ["Mg", "2h", 0.5, 0.5, 0.2944], ["F", "1d", 0.5, 0.5, 0.5], ["F", "2h", 0.5, 0.5, 0.1313], ["F", "4i", 0, 0.5, 0.3314]], "relaxed_in": "r²SCAN", "starting_structure": "a calculated one from the Alexandria database"}, "values": {"electron_mass_mₑ": 0.55, "electron_masses_by_direction_mₑ": {"in the ab plane": 0.6, "along c": 0.47}, "electron_density_of_states_mass_mₑ": 0.55, "effective_density_of_conduction_states_at_300_K_per_cm3": 1e+19, "conduction_bottom_at": "Γ", "distance_to_the_next_conduction_band_eV": 0.18, "hole_mass_mₑ": 7.0, "hole_masses_by_direction_mₑ": {"in the ab plane": 4.8, "along c": "over 50"}, "hole_density_of_states_mass_mₑ": 17, "effective_density_of_valence_states_at_300_K_per_cm3": 1.7e+21, "valence_top_at": "M", "distance_to_the_next_valence_band_eV": 0.0}, "ground_state": {"method": "r²SCAN", "program": "dft", "energy_above_hull_meV_per_atom": 29, "magnetic_order": "none"}, "notes_on_the_results": {"notes": ["Holes, whose edge lies at M: 4.78 mₑ in the ab plane and 87 along c, with a harmonic mean of 6.98. Their density-of-states mass, with all bands and valleys, is 16.7 mₑ. Two bands meet at the edge, to within 5 meV."]}, "run_times": {"this_property": ["r²SCAN single point with band energies, 2 runs (11 atoms, 50 k-points): 9 s (bands at 1 k-point) and 17 s (bands at 44 k-points) on 4 vCPUs (Intel Xeon).", "r²SCAN single point with band energies, 4 runs (11 atoms, 50 k-points): from 14 s (bands at 258 k-points) to 21 s (bands at 227 k-points) on 16 vCPUs (Intel Xeon), summing to 70 s.", "BoltzTraP2, band interpolation and Boltzmann transport (11 atoms, 7 bands, 489 irreducible k-points): 5 s on 4 vCPUs (AMD EPYC).", "Together these used 21 vCPU-minutes."]}}